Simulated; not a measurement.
{"formula": "C14H20Cl2N4O4", "space_group": "P-1", "property": "band gap", "method": {"name": "HSE06, without phonons or spin–orbit coupling, but for the values that name the coupling", "program": "dft", "known_error": ""}, "notes": ["HSE06's band edges were sought on its k-mesh, at points where the ground state's bands lie at or near their edges, and where its own levels pointed to a narrower gap. So a place that symmetry doesn't fix is usually taken from those bands, and is only rough.", "Coordinates of k are in the reciprocal axes of the conventional cell."], "values": {"band_gap_eV": 3.68, "gap_type": "indirect", "valence_top_at": "zone-boundary point k = (0.5, 0, 0)", "conduction_bottom_at": "near k = (0.19, −0.28, 0.27)", "least_direct_gap_eV": 3.74, "least_direct_gap_at": "zone-boundary point k = (0, 0.5, −0.5)", "band_gap_with_spin_orbit_eV": 3.68}, "structure": {"cell": {"a": 6.106, "b": 7.533, "c": 10.251, "alpha": 100.26, "beta": 89.11, "gamma": 115.36}, "sites": [["C", "2i", 0.0181, 0.4853, 0.3267], ["C", "2i", 0.0867, 0.3547, 0.9844], ["C", "2i", 0.1489, 0.6961, 0.0658], ["C", "2i", 0.2091, 0.3159, 0.6389], ["C", "2i", 0.2046, 0.8153, 0.4664], ["C", "2i", 0.2334, 0.548, 0.0482], ["C", "2i", 0.298, 0.8991, 0.1376], ["H", "2i", 0.1455, 0.623, 0.7356], ["H", "2i", 0.1523, 0.2406, 0.9746], ["H", "2i", 0.1591, 0.1798, 0.679], ["H", "2i", 0.1367, 0.8576, 0.5603], ["H", "2i", 0.2932, 0.3036, 0.5449], ["H", "2i", 0.2702, 0.2811, 0.2729], ["H", "2i", 0.284, 0.9454, 0.4184], ["H", "2i", 0.3391, 0.4425, 0.7092], ["H", "2i", 0.3415, 0.765, 0.4853], ["H", "2i", 0.4131, 0.5832, 0.0885], ["O", "2i", 0.1957, 0.4505, 0.3437], ["O", "2i", 0.3683, 0.2048, 0.244], ["N", "2i", 0.0057, 0.6542, 0.3818], ["N", "2i", 0.2062, 0.0209, 0.1794], ["Cl", "2i", 0.3913, 0.0306, 0.8344]], "relaxed_in": "r²SCAN+rVV10", "starting_structure": "a measured one from the Crystallography Open Database"}, "ground_state": {"method": "r²SCAN+rVV10", "program": "dft", "energy_above_hull_meV_per_atom": 317, "band_gap_eV": 2.88, "magnetic_order": "none"}, "notes_on_the_results": {"notes": ["Spin–orbit coupling doesn't change the gap in r²SCAN on this structure, and so is taken not to change HSE06's.", "The remaining notes are on the crystal's structure and ground state.", "Its volume ends 8% smaller than in the measured structure from which it began. The calculation leaves out thermal and zero-point expansion."]}, "run_times": {"this_property": ["HSE06 single point with band energies (44 atoms, 24 k-points, bands at 5 k-points): 26 s on 16 vCPUs (AMD EPYC).", "r²SCAN single point, 2 runs (44 atoms): 7 s (24 k-points) and 13 s (100 k-points) on 16 vCPUs (AMD EPYC).", "r²SCAN single point with band energies, 3 runs (44 atoms, 24 k-points): from 8 s (bands at 15 k-points) to 16 s (bands at 103 k-points) on 16 vCPUs, summing to 38 s.", "r²SCAN+SOC single point with band energies (44 atoms, 24 k-points, with a search for the band edges over many further k-points): 18 s on 16 vCPUs (Intel Xeon).", "Together these used 27 vCPU-minutes.", "Of these, the runs added for a study of the band edges with spin–orbit coupling (methods run: r²SCAN, r²SCAN+SOC) used 20 vCPU-minutes.", "A calculation may also rest on runs that weren't added for it."]}}